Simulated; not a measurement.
{"formula": "Hf2ZrNi4As4", "space_group": "Pm", "property": "electric field gradients and quadrupole couplings", "method": {"name": "r²SCAN", "program": "our DFT code", "known_error": "In our tests on 74 crystals, 83 quadrupole couplings of various elements lay typically 10% from the measured ones, and within 25% four times in five, though small ones can be far off."}, "notes": ["The gradients are for atoms at rest. Vzz is the tensor's principal value of largest size. A coupling is the size of eQVzz/h, for the isotope's tabulated quadrupole moment Q (Stone, IAEA, INDC(NDS)-0833, 2021). A site's number counts its element's sites in the structure's order.", "Spin–orbit coupling is left out, which can move the gradients at and beside Hf. In our tests it moved some heavy elements' by next to nothing, and Bi's in Bi₂Se₃ by over half.", "The gradient at Ni1, Ni2, Ni3 and Ni4 is less sure than the known error says. In our repeats of gradients over 0.3 × 10²¹ V/m² that passed our other checks, our DFT code's and VASP's sizes differed by over a quarter at 17 of 48 sites of Ni and 12 of 44 of Ir, against 4% of all others."], "caution": "Some of these results are doubtful; see the notes after them.", "values": {"sites": {"Hf1": {"Vzz_1e21_V_per_m2": -9.09, "asymmetry": 0.2, "isotope": "177Hf", "quadrupole_coupling_size_MHz": 741, "highest_NQR_line_MHz": 158}, "Hf2": {"Vzz_1e21_V_per_m2": -15.1, "asymmetry": 0.97, "isotope": "177Hf", "quadrupole_coupling_size_MHz": 1233, "highest_NQR_line_MHz": 238}, "Zr": {"Vzz_1e21_V_per_m2": -2.96, "asymmetry": 0.73, "isotope": "91Zr", "quadrupole_coupling_size_MHz": 12.6, "highest_NQR_line_MHz": 3.49}, "Ni1": {"Vzz_1e21_V_per_m2": -1.43, "asymmetry": 0.52, "isotope": "61Ni", "quadrupole_coupling_size_MHz": 5.6, "highest_NQR_line_MHz": 2.92}, "Ni2": {"Vzz_1e21_V_per_m2": -1.63, "asymmetry": 0.08, "isotope": "61Ni", "quadrupole_coupling_size_MHz": 6.37, "highest_NQR_line_MHz": 3.19}, "Ni3": {"Vzz_1e21_V_per_m2": 3.96, "asymmetry": 0.35, "isotope": "61Ni", "quadrupole_coupling_size_MHz": 15.5, "highest_NQR_line_MHz": 7.92}, "Ni4": {"Vzz_1e21_V_per_m2": 2.17, "asymmetry": 0.33, "isotope": "61Ni", "quadrupole_coupling_size_MHz": 8.51, "highest_NQR_line_MHz": 4.33}, "As1": {"Vzz_1e21_V_per_m2": -14.1, "asymmetry": 0.74, "Vzz_axis": "towards a neighbouring Zr", "isotope": "75As", "quadrupole_coupling_size_MHz": 106, "highest_NQR_line_MHz": 57.6}, "As2": {"Vzz_1e21_V_per_m2": 2.73, "asymmetry": 0.9, "Vzz_axis": "along c", "isotope": "75As", "quadrupole_coupling_size_MHz": 20.6, "highest_NQR_line_MHz": 11.6}, "As3": {"Vzz_1e21_V_per_m2": 5.63, "asymmetry": 0.05, "Vzz_axis": "at 55° to its shortest bond (to Ni)", "isotope": "75As", "quadrupole_coupling_size_MHz": 42.4, "highest_NQR_line_MHz": 21.2}, "As4": {"Vzz_1e21_V_per_m2": 11.8, "asymmetry": 0.1, "Vzz_axis": "towards a neighbouring Ni", "isotope": "75As", "quadrupole_coupling_size_MHz": 88.9, "highest_NQR_line_MHz": 44.5}}}, "structure": {"cell": {"a": 6.415, "b": 3.8, "c": 7.185, "beta": 89.96}, "sites": [["Hf", "1a", 0, 0, 0], ["Hf", "1b", 0.0497, 0.5, 0.6231], ["Zr", "1a", 0.5085, 0, 0.1362], ["Ni", "1a", 0.382, 0, 0.7559], ["Ni", "1a", 0.9111, 0, 0.3747], ["Ni", "1b", 0.1633, 0.5, 0.2535], ["Ni", "1b", 0.6824, 0.5, 0.8728], ["As", "1a", 0.289, 0, 0.4406], ["As", "1a", 0.753, 0, 0.6832], ["As", "1b", 0.2964, 0.5, 0.935], ["As", "1b", 0.7893, 0.5, 0.2118]], "relaxed_in": "r²SCAN", "starting_structure": "a calculated one from the Open Quantum Materials Database"}, "ground_state": {"method": "r²SCAN", "program": "our DFT code", "energy_above_hull_meV_per_atom": 18, "magnetic_order": "none"}, "notes_on_the_results": {"notes": ["By Löwdin's projections, As1's p orbital along the axis of Vzz holds 1.36 electrons, and the two across it 1.25 each on average; As3's p orbital along the axis of Vzz holds 1.30 electrons, and the two across it 1.32 each on average; As4's p orbital along the axis of Vzz holds 1.23 electrons, and the two across it 1.33 each on average. These counts move charge from anions to cations, so they compare only between sites with like neighbours, and to about 0.03 electron. In our tests an imbalance of under 0.2 electron followed the gradient poorly.", "At Hf1, Hf2, Zr, Ni1, Ni2, Ni3 and Ni4, a coarser mesh of k-points may change the gradient by up to a quarter, or by 0.04 × 10²¹ V/m² where it is small.", "Where the asymmetry is near 1, Vzz's sign and axis say little."]}, "run_times": {"this_property": ["Our DFT code, r²SCAN single point with electric field gradients, 2 runs (11 atoms): 29 s (500 k-points) and 58 s (1,008 k-points) on 16 vCPUs (AMD EPYC).", "Our DFT code, r²SCAN single point (11 atoms, 500 k-points): 46 s on 16 vCPUs (AMD EPYC).", "Together these used 35 vCPU-minutes."]}}